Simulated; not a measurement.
{"formula": "BeO", "space_group": "P6_3mc", "property": "a dopant's or impurity's charge states, levels and formation energy", "of": {"defect": "Re on Be's site"}, "series": ["Guests on Be's site in BeO (P6_3mc)", "Re on Be's site in different crystals"], "results": {"r²SCAN": {"method": {"name": "r²SCAN supercell at one k-point, searched from several starting structures in PBEsol, corrected for its size, and set against HSE06's band edges, with the energies of the states that are stable or nearly so from a larger supercell of 224 atoms", "program": "VASP 6.6.1 for the supercells and the alignment of the band edges, and our DFT code for the host's permittivities, gap in HSE06 and competing phases, with our own scripts for the search, the relaxations and the size correction", "known_error": "As it's run here, against 33 measured levels of 4d and 5d metals on a site (21 in Si or Ge), this method was 0.18 eV off on average, or 14% of the gap (35% at worst), and mostly too high, where guessing mid-gap is 26% off. Any that it didn't find in the gap (5) count as at its edge. That passed our mark. The tests of the method as it's run here weren't blind: the calculation, and our rules for which values count, were refined after results on those cases had been seen, though nothing was fitted to them. Formation energies were checked only for 8 interstitial 3d metals in Si, and were 0.43 eV (16%) from measured ones on average, and mostly too low.", "formation_energies": "They are VASP's, all lowered by 0.25 eV, which is our DFT code's difference from it on single points at a charge of +1, each with its own elements. That is because VASP's PAW files here are lighter. At a charge of +4 the shifted energy still lies about 0.28 eV above our DFT code's."}, "values": {"host_band_gap_in_HSE06_eV": 9.56, "stable_charges": [4, 3, 2, 1, 0, -1, -2, -3, -4, -5], "further_charges_may_be_stable": true, "transition_levels": [{"charges": "+4/+3", "above_valence_band_eV": 0.41, "below_conduction_band_eV": 9.15}, {"charges": "+3/+2", "above_valence_band_eV": 2.25, "below_conduction_band_eV": 7.32}, {"charges": "+2/+1", "above_valence_band_eV": 3.43, "below_conduction_band_eV": 6.13}, {"charges": "+1/0", "above_valence_band_eV": 5.36, "below_conduction_band_eV": 4.2}, {"charges": "0/-1", "above_valence_band_eV": 6.58, "below_conduction_band_eV": 2.98}, {"charges": "-1/-2", "above_valence_band_eV": 7.8, "below_conduction_band_eV": 1.77}, {"charges": "-2/-3", "above_valence_band_eV": 7.83, "below_conduction_band_eV": 1.73}, {"charges": "-3/-4", "above_valence_band_eV": 8.75, "below_conduction_band_eV": 0.82}, {"charges": "-4/-5", "above_valence_band_eV": 8.94, "below_conduction_band_eV": 0.63}], "formation_energy_with_fermi_level_at_valence_band_top_eV": {"+5": -3.1, "+4": -3.15, "+3": -2.74, "+2": -0.49, "+1": 2.94, "0": 8.3, "-1": 14.88, "-2": 22.68, "-3": 30.51, "-4": 39.26, "-5": 48.2}, "formation_energy_with_fermi_level_in_mid_gap_eV": 7.72, "growth_for_these_energies": {"favours_the_defect": "most", "chemical_potentials_from_elements_at_0_K_eV": {"Re": 0.0, "Be": -3.48}, "in_equilibrium_with": ["elemental Re", "solid ReO₂ from the Materials Project"]}, "unpaired_electrons": {"+4": 1, "+3": 2, "+2": 1, "+1": 0, "0": 1, "-1": 2, "-2": null, "-3": 2, "-4": 1, "-5": 0}, "capture_of_a_carrier": {"charge_before": 0, "captures": "hole", "zero_phonon_line_eV": 5.36, "relaxation_energy_eV": 1.2, "mean_phonon_energy_meV": 98, "huang_rhys_factor": 12.2, "classical_barrier_to_nonradiative_capture_eV": 3.59, "emission_peak_if_radiative_eV": 4.16, "emission_width_at_300_K_eV": 0.83}}, "bader_charges": {"method": "Bader's partition of r²SCAN's density in our DFT code, on VASP's structures and spins, in units of e. They are usually much smaller than formal charges.", "by_the_cell's_charge": {"+4": {"guest": 2.78, "atom_that_it_replaces": 1.76, "nearest_neighbours": [{"element": "O", "count": 5, "mean_charge": -1.3, "in_the_perfect_crystal": -1.76}]}, "+3": {"guest": 2.48, "atom_that_it_replaces": 1.76, "nearest_neighbours": [{"element": "O", "count": 5, "mean_charge": -1.41, "in_the_perfect_crystal": -1.76}]}, "+2": {"guest": 2.06, "atom_that_it_replaces": 1.76, "nearest_neighbours": [{"element": "O", "count": 4, "mean_charge": -1.45, "in_the_perfect_crystal": -1.76}]}, "+1": {"guest": 1.61, "atom_that_it_replaces": 1.76, "nearest_neighbours": [{"element": "O", "count": 5, "mean_charge": -1.56, "in_the_perfect_crystal": -1.76}]}, "0": {"guest": 1.14, "atom_that_it_replaces": 1.76, "nearest_neighbours": [{"element": "O", "count": 5, "mean_charge": -1.63, "in_the_perfect_crystal": -1.76}]}, "−1": {"guest": 0.62, "atom_that_it_replaces": 1.76, "nearest_neighbours": [{"element": "Be", "count": 3, "mean_charge": 1.75, "in_the_perfect_crystal": 1.76}, {"element": "O", "count": 5, "mean_charge": -1.68, "in_the_perfect_crystal": -1.76}]}, "−2": {"guest": -0.09, "atom_that_it_replaces": 1.76, "nearest_neighbours": [{"element": "Be", "count": 2, "mean_charge": 1.73, "in_the_perfect_crystal": 1.76}, {"element": "O", "count": 4, "mean_charge": -1.68, "in_the_perfect_crystal": -1.76}]}, "−3": {"guest": -0.81, "atom_that_it_replaces": 1.76, "nearest_neighbours": [{"element": "Be", "count": 4, "mean_charge": 1.73, "in_the_perfect_crystal": 1.76}, {"element": "O", "count": 4, "mean_charge": -1.69, "in_the_perfect_crystal": -1.76}]}, "−4": {"guest": -1.57, "atom_that_it_replaces": 1.76, "nearest_neighbours": [{"element": "Be", "count": 5, "mean_charge": 1.7, "in_the_perfect_crystal": 1.76}, {"element": "O", "count": 4, "mean_charge": -1.68, "in_the_perfect_crystal": -1.76}]}, "−5": {"guest": -2.25, "atom_that_it_replaces": 1.76, "nearest_neighbours": [{"element": "Be", "count": 5, "mean_charge": 1.69, "in_the_perfect_crystal": 1.76}, {"element": "O", "count": 4, "mean_charge": -1.69, "in_the_perfect_crystal": -1.76}]}}}, "second_code": {"method": "Our DFT code repeated the stable states in r²SCAN as single points on VASP's structures and spins, with its own PAW files and its own energies of the elements. It then searched each for a lower electronic state, with the spin free and the atoms held. The structures, the band edges, any change in a larger supercell and any hydrogen-like estimate are taken from the first calculation, so those aren't checked.", "levels_above_valence_band": {"(+4/+3)": {"VASP_eV": 0.41, "dft_eV": 0.5, "difference_as_percent_of_the_gap": 1.0}, "(+3/+2)": {"VASP_eV": 2.25, "dft_eV": 2.35, "difference_as_percent_of_the_gap": 1.0}, "(+2/+1)": {"VASP_eV": 3.43, "dft_eV": 3.52, "difference_as_percent_of_the_gap": 0.9}, "(+1/0)": {"VASP_eV": 5.36, "dft_eV": 5.44, "difference_as_percent_of_the_gap": 0.9}, "(0/−1)": {"VASP_eV": 6.58, "dft_eV": 6.64, "difference_as_percent_of_the_gap": 0.6}, "(−1/−2)": {"VASP_eV": 7.8, "dft_eV": 7.74, "difference_as_percent_of_the_gap": -0.6}, "(−2/−3)": {"VASP_eV": 7.83, "dft_eV": 7.82, "difference_as_percent_of_the_gap": -0.1}, "(−3/−4)": {"VASP_eV": 8.75, "dft_eV": 8.72, "difference_as_percent_of_the_gap": -0.3}, "(−4/−5)": {"VASP_eV": 8.94, "dft_eV": 8.92, "difference_as_percent_of_the_gap": -0.2}}, "formation_energy_from_the_elements_in_mid_gap": {"VASP_eV": 11.46, "dft_eV": 11.21, "difference_as_percent": -2.2}, "search_by_charge": {"+4": "It found no state more than 0.05 eV lower.", "+3": "It found no state more than 0.05 eV lower.", "+2": "It found no state more than 0.05 eV lower.", "+1": "It found no state more than 0.05 eV lower.", "0": "It found no state more than 0.05 eV lower.", "−1": "It found no state more than 0.05 eV lower.", "−2": "It found no state more than 0.05 eV lower.", "−3": "It found no state more than 0.05 eV lower.", "−4": "It found no state more than 0.05 eV lower.", "−5": "It found no state more than 0.05 eV lower."}}, "g0w0": {"method": "Our DFT code ran G₀W₀ from r²SCAN, without spin–orbit coupling, on the host's own cell, with a k-mesh of 5×5×3, and on the defect's closed shells, with the supercell's 104 sites and one k-point. A closed shell's quasiparticle gives the level with the atoms held, and our own code corrects that for the cell's size, taking its charge as a point. VASP's energy of the relaxation that follows is added where an electron leaves, and subtracted where one arrives. A level that takes several electrons at once is the mean of its steps. These levels weren't converged in the cell's size or checked against measurements, and a d or f level can depend strongly on the functional from which G₀W₀ starts.", "host's_gap_eV": 11.27, "levels": {"(+2/+1)": {"r²SCAN's_level_as_percent_of_HSE06's_gap": 36, "G₀W₀'s_level_above_its_valence_band_eV": 4.27, "as_percent_of_its_gap": 38, "steps": [{"from_charge": 1, "to_charge": 2, "G₀W₀'s_level_with_the_atoms_held_eV": 3.21, "r²SCAN's_relaxation_energy_eV": 1.03, "change_in_a_larger_supercell_eV": 0.03}]}, "(+1/0)": {"r²SCAN's_level_as_percent_of_HSE06's_gap": 56, "G₀W₀'s_level_above_its_valence_band_eV": 6.09, "as_percent_of_its_gap": 54, "steps": [{"from_charge": 1, "to_charge": 0, "G₀W₀'s_level_with_the_atoms_held_eV": 7.35, "r²SCAN's_relaxation_energy_eV": 1.26}]}, "(−4/−5)": {"r²SCAN's_level_as_percent_of_HSE06's_gap": 93, "G₀W₀'s_level_above_its_valence_band_eV": 9.87, "as_percent_of_its_gap": 88, "steps": [{"from_charge": -5, "to_charge": -4, "G₀W₀'s_level_with_the_atoms_held_eV": 9.13, "r²SCAN's_relaxation_energy_eV": 1.13, "change_in_a_larger_supercell_eV": -0.39}]}}}}, "HSE06": {"method": {"name": "HSE06 supercell at one k-point, with the atoms relaxed from where r²SCAN left them after a search in PBEsol, and corrected for its size, with r²SCAN's changes of energy in a larger supercell of 224 atoms", "program": "Our DFT code, after the semilocal runs in VASP 6.6.1, with our own scripts for the search, the relaxations and the size correction", "known_error": "As it's run here, against 33 measured levels of 4d and 5d metals on a site (21 in Si or Ge), this method was 0.12 eV off on average, or 10% of the gap (32% at worst), and mostly too high, where guessing mid-gap is 26% off. Any that it didn't find in the gap (6) count as at its edge. That passed our mark. The tests of the method as it's run here weren't blind: the calculation, and our rules for which values count, were refined after results on those cases had been seen, though nothing was fitted to them."}, "values": {"host_band_gap_eV": 9.56, "stable_charges": [4, 3, 2, 1, 0, -1, -3, -4, -5], "further_charges_may_be_stable": true, "transition_levels": [{"charges": "+4/+3", "above_valence_band_eV": 0.23, "below_conduction_band_eV": 9.33}, {"charges": "+3/+2", "above_valence_band_eV": 2.09, "below_conduction_band_eV": 7.48}, {"charges": "+2/+1", "above_valence_band_eV": 3.32, "below_conduction_band_eV": 6.24}, {"charges": "+1/0", "above_valence_band_eV": 5.33, "below_conduction_band_eV": 4.24}, {"charges": "0/-1", "above_valence_band_eV": 6.46, "below_conduction_band_eV": 3.1}, {"charges": "-1/-3", "above_valence_band_eV": 7.74, "below_conduction_band_eV": 1.82}, {"charges": "-3/-4", "above_valence_band_eV": 8.51, "below_conduction_band_eV": 1.06}, {"charges": "-4/-5", "above_valence_band_eV": 8.75, "below_conduction_band_eV": 0.81}], "capture_of_a_carrier": {"charge_before": 0, "captures": "hole", "zero_phonon_line_eV": 5.33, "relaxation_energy_eV": 1.23, "mean_phonon_energy_meV": 101, "huang_rhys_factor": 12.1, "classical_barrier_to_nonradiative_capture_eV": 3.43, "emission_peak_if_radiative_eV": 4.1, "emission_width_at_300_K_eV": 0.85}}}, "DD-RSH-CAM": {"method": {"name": "DD-RSH-CAM supercell at one k-point, with the atoms relaxed from where r²SCAN left them after a search in PBEsol, and corrected for its size, with r²SCAN's changes of energy in a larger supercell of 224 atoms", "program": "Our DFT code, after the semilocal runs in VASP 6.6.1, with our own scripts for the search, the relaxations and the size correction", "known_error": "As it's run here, against 31 measured levels of 4d and 5d metals on a site (21 in Si or Ge), this method was 0.17 eV off on average, or 13% of the gap (32% at worst), and mostly too high, where guessing mid-gap is 25% off. Any that it didn't find in the gap (6) count as at its edge. That passed our mark. It gave no value for 2 more. The tests of the method as it's run here weren't blind: the calculation, and our rules for which values count, were refined after results on those cases had been seen, though nothing was fitted to them."}, "values": {"host_band_gap_eV": 11.66, "stable_charges": [5, 4, 3, 2, 1, 0, -1, -2, -3, -4, -5], "further_charges_may_be_stable": true, "transition_levels": [{"charges": "+5/+4", "above_valence_band_eV": 0.6, "below_conduction_band_eV": 11.07}, {"charges": "+4/+3", "above_valence_band_eV": 1.19, "below_conduction_band_eV": 10.47}, {"charges": "+3/+2", "above_valence_band_eV": 3.39, "below_conduction_band_eV": 8.27}, {"charges": "+2/+1", "above_valence_band_eV": 4.69, "below_conduction_band_eV": 6.98}, {"charges": "+1/0", "above_valence_band_eV": 6.71, "below_conduction_band_eV": 4.95}, {"charges": "0/-1", "above_valence_band_eV": 7.95, "below_conduction_band_eV": 3.71}, {"charges": "-1/-2", "above_valence_band_eV": 9.23, "below_conduction_band_eV": 2.43}, {"charges": "-2/-3", "above_valence_band_eV": 9.3, "below_conduction_band_eV": 2.36}, {"charges": "-3/-4", "above_valence_band_eV": 9.96, "below_conduction_band_eV": 1.7}, {"charges": "-4/-5", "above_valence_band_eV": 10.27, "below_conduction_band_eV": 1.4}], "capture_of_a_carrier": {"charge_before": 0, "captures": "hole", "zero_phonon_line_eV": 6.71, "relaxation_energy_eV": 1.31, "mean_phonon_energy_meV": 104, "huang_rhys_factor": 12.6, "classical_barrier_to_nonradiative_capture_eV": 5.55, "emission_peak_if_radiative_eV": 5.4, "emission_width_at_300_K_eV": 0.89}}}}, "agreement": "The functionals r²SCAN, HSE06 and DD-RSH-CAM agree that this defect can turn positive (a donor level) or negative (an acceptor level), but not on its charges: in r²SCAN it is stable at a charge of +4, +3, +2, +1, 0, −1, −2, −3, −4 and −5; in HSE06 at +4, +3, +2, +1, 0, −1, −3, −4 and −5; in DD-RSH-CAM at +5, +4, +3, +2, +1, 0, −1, −2, −3, −4 and −5. A level counts here however deep it is, and needn't dope the crystal. Further charges may be stable in each. Of the levels that can be compared, (+4/+3) differs most: r²SCAN, HSE06 and DD-RSH-CAM put it 4%, 2% and 10% of the way up their gaps, and differ by 8% of the gap. These results aren't independent: the hybrids start from r²SCAN's structures and spins, or from each other's, and try no other charge, and r²SCAN takes HSE06's band edges.", "formation_energy_from_the_elements_in_mid_gap": {"about": "The guest comes from its element at 0 K, and any atom that it replaces returns to its own, so no compound limits their chemical potentials. The Fermi level is in the middle of HSE06's gap, and each method has its own lowest charge there. The elements have r²SCAN's structures and magnetic orders in each method, but for weak moments and moves worth under 0.05 eV, and any change that r²SCAN found in a larger supercell is added in each. Unless it's noted otherwise, the r²SCAN and rev-vdW-DF2 values are VASP's, shifted by our DFT code's difference from it on single points in r²SCAN. The HSE06 value comes from the same code and supercells as its levels, with no dispersion forces. The rev-vdW-DF2 value comes from single points in VASP on r²SCAN's structures and spins, at each charge within 0.5 eV of the lowest in r²SCAN. HSE06's and rev-vdW-DF2's formation energies haven't been checked against measurements. HSE06's value rests on elemental Re, and a hybrid is poorly suited to a metal with partly filled d bands. The shift of VASP's values is 0.25 eV downwards.", "r²SCAN": {"program": "VASP, shifted towards our DFT code", "charge": 1, "energy_eV": 11.21}, "HSE06": {"program": "our DFT code", "charge": 1, "energy_eV": 10.9, "by_charge_with_fermi_level_at_valence_band_top_eV": {"+4": 0.47, "+3": 0.71, "+2": 2.79, "+1": 6.12, "0": 11.45, "−1": 17.91, "−3": 33.39, "−4": 41.9, "−5": 50.65}}, "rev-vdW-DF2": {"program": "VASP, shifted towards our DFT code", "charge": 1, "energy_eV": 11.44}, "agreement": {"on_the_sign": "they agree", "spread_eV": 0.54, "spread_as_percent_of_the_mean_size": 5}}, "explaining_quantities": {"about": "These are for the first supercell, and the charges that came out stable, except those whose energy is only an estimate. Each functional relaxes from the last one's structure, and stops once it's predicted to gain under 8 meV more (16 in r²SCAN, after its first step), so distances may be a few hundredths of an Å off its own minimum, or still the last one's. One k-point can split bonds that should be equal, by as much as 6% for a soft centre in a narrow gap, and so a splitting of that size doesn't show a real distortion. A guest's move off its site may be false too. Orbitals are Kohn–Sham ones at the supercell's one k-point, which misses the band edges, and count from that functional's own valence-band top with no correction for the cell's charge, so they aren't transition levels. The nearest atoms needn't all be bonded.", "host_band_edges_on_r²SCAN's_structure_with_the_mean_potentials_aligned": {"r²SCAN": {"valence_band_top_eV": 0.0, "conduction_band_bottom_eV": 8.57}, "HSE06": {"valence_band_top_eV": -0.89, "conduction_band_bottom_eV": 8.67}}, "host_static_permittivity_in_r²SCAN_principal_values": [6.7, 6.7, 7.5], "r²SCAN": {"moments_and_shares": "within VASP's atomic spheres", "nearest_atoms_of_the_replaced_atom_Å": {"O": [1.64, 1.64, 1.64, 1.65]}, "by_charge": {"+4": {"nearest_atoms_Å": {"O": [1.74, 1.8, 1.83, 1.91, 2.08]}, "guest_off_its_site_Å": 0.35, "largest_move_of_a_host_atom_Å": 0.68, "the_cell's_moment_μB": 1, "moment_on_the_guest_μB": 0.78, "highest_filled_orbital": {"eV": 0.35, "percent_on_the_guest": 58}, "lowest_empty_orbital": {"eV": 1.36, "percent_on_the_guest": 62}}, "+3": {"nearest_atoms_Å": {"O": [1.83, 1.84, 1.85, 1.94, 2.15]}, "guest_off_its_site_Å": 0.27, "largest_move_of_a_host_atom_Å": 0.31, "the_cell's_moment_μB": 2, "moment_on_the_guest_μB": 1.6, "highest_filled_orbital": {"eV": 0.67, "percent_on_the_guest": 63}, "lowest_empty_orbital": {"eV": 2.63, "percent_on_the_guest": 76}}, "+2": {"nearest_atoms_Å": {"O": [1.84, 1.89, 1.91, 2.03, 2.25]}, "guest_off_its_site_Å": 0.29, "largest_move_of_a_host_atom_Å": 0.35, "the_cell's_moment_μB": 1, "moment_on_the_guest_μB": 0.83, "highest_filled_orbital": {"eV": 2.5, "percent_on_the_guest": 78}, "lowest_empty_orbital": {"eV": 3.35, "percent_on_the_guest": 79}}, "+1": {"nearest_atoms_Å": {"O": [1.92, 1.92, 1.92, 2.08, 2.31]}, "guest_off_its_site_Å": 0.3, "largest_move_of_a_host_atom_Å": 0.35, "the_cell's_moment_μB": 0, "highest_filled_orbital": {"eV": 3.37, "percent_on_the_guest": 81}, "lowest_empty_orbital": {"eV": 5.07, "percent_on_the_guest": 74}}, "0": {"nearest_atoms_Å": {"O": [1.97, 2.0, 2.03, 2.13, 2.29], "Be": [2.45]}, "guest_off_its_site_Å": 0.39, "largest_move_of_a_host_atom_Å": 0.53, "the_cell's_moment_μB": 1, "moment_on_the_guest_μB": 0.75, "highest_filled_orbital": {"eV": 4.54, "percent_on_the_guest": 75}, "lowest_empty_orbital": {"eV": 5.8, "percent_on_the_guest": 74}}, "-1": {"nearest_atoms_Å": {"O": [2.05, 2.07, 2.08, 2.17, 2.31], "Be": [2.43, 2.46, 2.47]}, "guest_off_its_site_Å": 0.38, "largest_move_of_a_host_atom_Å": 0.52, "the_cell's_moment_μB": 2, "moment_on_the_guest_μB": 1.44, "highest_filled_orbital": {"eV": 5.35, "percent_on_the_guest": 76}, "lowest_empty_orbital": {"eV": 7.09, "percent_on_the_guest": 77}}, "-2": {"is_settled": false, "nearest_atoms_Å": {"O": [1.98, 2.07, 2.17, 2.22], "Be": [2.26, 2.27]}, "guest_off_its_site_Å": 0.3, "largest_move_of_a_host_atom_Å": 0.59, "the_cell's_moment_μB": 3, "moment_on_the_guest_μB": 2.18, "highest_filled_orbital": {"eV": 5.18, "percent_on_the_guest": 77}, "lowest_empty_orbital": {"eV": 6.66, "percent_on_the_guest": 76}}, "-3": {"nearest_atoms_Å": {"O": [2.0, 2.16, 2.17, 2.19], "Be": [2.26, 2.28, 2.32, 2.35]}, "guest_off_its_site_Å": 0.31, "largest_move_of_a_host_atom_Å": 0.66, "the_cell's_moment_μB": 2, "moment_on_the_guest_μB": 1.38, "highest_filled_orbital": {"eV": 5.41, "percent_on_the_guest": 71}, "lowest_empty_orbital": {"eV": 7.16, "percent_on_the_guest": 76}}, "-4": {"nearest_atoms_Å": {"O": [1.96, 2.16, 2.17, 2.2], "Be": [2.18, 2.19, 2.2, 2.27, 2.31]}, "guest_off_its_site_Å": 0.46, "largest_move_of_a_host_atom_Å": 1.29, "the_cell's_moment_μB": 1, "moment_on_the_guest_μB": 0.7, "highest_filled_orbital": {"eV": 5.37, "percent_on_the_guest": 75}, "lowest_empty_orbital": {"eV": 6.54, "percent_on_the_guest": 69}}, "-5": {"nearest_atoms_Å": {"O": [2.0, 2.18, 2.2, 2.22], "Be": [2.12, 2.19, 2.2, 2.22, 2.25]}, "guest_off_its_site_Å": 0.46, "largest_move_of_a_host_atom_Å": 1.34, "the_cell's_moment_μB": 0, "highest_filled_orbital": {"eV": 5.67, "percent_on_the_guest": 69}, "lowest_empty_orbital": {"eV": 8.9, "percent_on_the_guest": 46}}}}, "HSE06": {"moments_and_shares": "Hirshfeld's and Voronoi's, in our DFT code", "nearest_atoms_of_the_replaced_atom_Å": {"O": [1.64, 1.64, 1.64, 1.65]}, "by_charge": {"+4": {"nearest_atoms_Å": {"O": [1.71, 1.79, 1.8, 1.88, 2.05]}, "guest_off_its_site_Å": 0.34, "largest_move_of_a_host_atom_Å": 0.69, "the_cell's_moment_μB": 1, "moment_on_the_guest_μB": 0.71, "highest_filled_orbital": {"eV": 0.34, "percent_on_the_guest": 47}, "lowest_empty_orbital": {"eV": 2.72, "percent_on_the_guest": 52}}, "+3": {"nearest_atoms_Å": {"O": [1.82, 1.82, 1.82, 1.94, 2.1]}, "guest_off_its_site_Å": 0.28, "largest_move_of_a_host_atom_Å": 0.34, "the_cell's_moment_μB": 2, "moment_on_the_guest_μB": 1.44, "highest_filled_orbital": {"eV": 0.69, "percent_on_the_guest": 51}, "lowest_empty_orbital": {"eV": 4.0, "percent_on_the_guest": 62}}, "+2": {"nearest_atoms_Å": {"O": [1.83, 1.88, 1.88, 2.02, 2.19]}, "guest_off_its_site_Å": 0.32, "largest_move_of_a_host_atom_Å": 0.34, "the_cell's_moment_μB": 1, "moment_on_the_guest_μB": 0.74, "highest_filled_orbital": {"eV": 2.5, "percent_on_the_guest": 64}, "lowest_empty_orbital": {"eV": 4.78, "percent_on_the_guest": 64}}, "+1": {"nearest_atoms_Å": {"O": [1.91, 1.91, 1.91, 2.08, 2.27]}, "guest_off_its_site_Å": 0.32, "largest_move_of_a_host_atom_Å": 0.35, "the_cell's_moment_μB": 0, "highest_filled_orbital": {"eV": 3.41, "percent_on_the_guest": 66}, "lowest_empty_orbital": {"eV": 6.45, "percent_on_the_guest": 55}}, "0": {"nearest_atoms_Å": {"O": [1.97, 2.0, 2.0, 2.13, 2.29], "Be": [2.45]}, "guest_off_its_site_Å": 0.39, "largest_move_of_a_host_atom_Å": 0.52, "the_cell's_moment_μB": 1, "moment_on_the_guest_μB": 0.7, "highest_filled_orbital": {"eV": 4.79, "percent_on_the_guest": 59}, "lowest_empty_orbital": {"eV": 7.12, "percent_on_the_guest": 55}}, "-1": {"nearest_atoms_Å": {"O": [2.05, 2.07, 2.07, 2.15, 2.29], "Be": [2.41, 2.44, 2.45]}, "guest_off_its_site_Å": 0.4, "largest_move_of_a_host_atom_Å": 0.51, "the_cell's_moment_μB": 2, "moment_on_the_guest_μB": 1.36, "highest_filled_orbital": {"eV": 5.56, "percent_on_the_guest": 57}, "lowest_empty_orbital": {"eV": 8.44, "percent_on_the_guest": 53}}, "-3": {"nearest_atoms_Å": {"O": [1.98, 2.14, 2.15, 2.18], "Be": [2.24, 2.25, 2.3, 2.34]}, "guest_off_its_site_Å": 0.3, "largest_move_of_a_host_atom_Å": 0.63, "the_cell's_moment_μB": 2, "moment_on_the_guest_μB": 1.31, "highest_filled_orbital": {"eV": 5.77, "percent_on_the_guest": 52}, "lowest_empty_orbital": {"eV": 8.47, "percent_on_the_guest": 51}}, "-4": {"nearest_atoms_Å": {"O": [1.94, 2.14, 2.16, 2.19], "Be": [2.17, 2.19, 2.22, 2.25, 2.3]}, "guest_off_its_site_Å": 0.46, "largest_move_of_a_host_atom_Å": 1.28, "the_cell's_moment_μB": 1, "moment_on_the_guest_μB": 0.64, "highest_filled_orbital": {"eV": 5.55, "percent_on_the_guest": 55}, "lowest_empty_orbital": {"eV": 7.79, "percent_on_the_guest": 47}}, "-5": {"nearest_atoms_Å": {"O": [1.99, 2.15, 2.17, 2.2], "Be": [2.12, 2.21, 2.21, 2.23, 2.24]}, "guest_off_its_site_Å": 0.43, "largest_move_of_a_host_atom_Å": 1.33, "the_cell's_moment_μB": 0, "highest_filled_orbital": {"eV": 5.86, "percent_on_the_guest": 48}, "lowest_empty_orbital": {"eV": 9.97, "percent_on_the_guest": 16}}}}, "DD-RSH-CAM": {"moments_and_shares": "Hirshfeld's and Voronoi's, in our DFT code", "nearest_atoms_of_the_replaced_atom_Å": {"O": [1.64, 1.64, 1.64, 1.65]}, "by_charge": {"+5": {"nearest_atoms_Å": {"O": [1.71, 1.71, 1.71, 1.79, 2.06]}, "guest_off_its_site_Å": 0.33, "largest_move_of_a_host_atom_Å": 0.71, "the_cell's_moment_μB": 0, "highest_filled_orbital": {"eV": -0.36, "percent_on_the_guest": 0}, "lowest_empty_orbital": {"eV": 4.64, "percent_on_the_guest": 52}}, "+4": {"nearest_atoms_Å": {"O": [1.69, 1.78, 1.79, 1.87, 2.03]}, "guest_off_its_site_Å": 0.33, "largest_move_of_a_host_atom_Å": 0.68, "the_cell's_moment_μB": 1, "moment_on_the_guest_μB": 0.75, "highest_filled_orbital": {"eV": 0.22, "percent_on_the_guest": 44}, "lowest_empty_orbital": {"eV": 4.9, "percent_on_the_guest": 53}}, "+3": {"nearest_atoms_Å": {"O": [1.81, 1.81, 1.81, 1.93, 2.06]}, "guest_off_its_site_Å": 0.27, "largest_move_of_a_host_atom_Å": 0.39, "the_cell's_moment_μB": 2, "moment_on_the_guest_μB": 1.5, "highest_filled_orbital": {"eV": 0.58, "percent_on_the_guest": 49}, "lowest_empty_orbital": {"eV": 6.48, "percent_on_the_guest": 63}}, "+2": {"nearest_atoms_Å": {"O": [1.82, 1.87, 1.88, 2.01, 2.15]}, "guest_off_its_site_Å": 0.29, "largest_move_of_a_host_atom_Å": 0.32, "the_cell's_moment_μB": 1, "moment_on_the_guest_μB": 0.77, "highest_filled_orbital": {"eV": 2.73, "percent_on_the_guest": 65}, "lowest_empty_orbital": {"eV": 7.33, "percent_on_the_guest": 64}}, "+1": {"nearest_atoms_Å": {"O": [1.91, 1.91, 1.91, 2.07, 2.27]}, "guest_off_its_site_Å": 0.29, "largest_move_of_a_host_atom_Å": 0.34, "the_cell's_moment_μB": 0, "highest_filled_orbital": {"eV": 3.56, "percent_on_the_guest": 67}, "lowest_empty_orbital": {"eV": 8.87, "percent_on_the_guest": 55}}, "0": {"nearest_atoms_Å": {"O": [1.98, 1.99, 2.0, 2.13, 2.29]}, "guest_off_its_site_Å": 0.36, "largest_move_of_a_host_atom_Å": 0.5, "the_cell's_moment_μB": 1, "moment_on_the_guest_μB": 0.73, "highest_filled_orbital": {"eV": 5.07, "percent_on_the_guest": 60}, "lowest_empty_orbital": {"eV": 9.58, "percent_on_the_guest": 54}}, "-1": {"nearest_atoms_Å": {"O": [2.06, 2.07, 2.07, 2.16, 2.3], "Be": [2.45, 2.47, 2.47]}, "guest_off_its_site_Å": 0.37, "largest_move_of_a_host_atom_Å": 0.51, "the_cell's_moment_μB": 2, "moment_on_the_guest_μB": 1.42, "highest_filled_orbital": {"eV": 6.01, "percent_on_the_guest": 59}, "lowest_empty_orbital": {"eV": 11.02, "percent_on_the_guest": 50}}, "-2": {"nearest_atoms_Å": {"O": [1.95, 2.03, 2.19, 2.24], "Be": [2.23, 2.24]}, "guest_off_its_site_Å": 0.33, "largest_move_of_a_host_atom_Å": 0.56, "the_cell's_moment_μB": 3, "moment_on_the_guest_μB": 2.18, "highest_filled_orbital": {"eV": 6.03, "percent_on_the_guest": 44}, "lowest_empty_orbital": {"eV": 10.57, "percent_on_the_guest": 55}}, "-3": {"nearest_atoms_Å": {"O": [1.99, 2.14, 2.16, 2.18], "Be": [2.22, 2.24, 2.3, 2.35]}, "guest_off_its_site_Å": 0.29, "largest_move_of_a_host_atom_Å": 0.62, "the_cell's_moment_μB": 2, "moment_on_the_guest_μB": 1.38, "highest_filled_orbital": {"eV": 6.18, "percent_on_the_guest": 53}, "lowest_empty_orbital": {"eV": 11.02, "percent_on_the_guest": 48}}, "-4": {"nearest_atoms_Å": {"O": [1.95, 2.14, 2.17, 2.18], "Be": [2.17, 2.2, 2.24, 2.25, 2.29]}, "guest_off_its_site_Å": 0.45, "largest_move_of_a_host_atom_Å": 1.28, "the_cell's_moment_μB": 1, "moment_on_the_guest_μB": 0.68, "highest_filled_orbital": {"eV": 6.11, "percent_on_the_guest": 56}, "lowest_empty_orbital": {"eV": 10.23, "percent_on_the_guest": 45}}, "-5": {"nearest_atoms_Å": {"O": [1.99, 2.16, 2.19, 2.2], "Be": [2.11, 2.2, 2.22, 2.22, 2.22]}, "guest_off_its_site_Å": 0.45, "largest_move_of_a_host_atom_Å": 1.35, "the_cell's_moment_μB": 0, "highest_filled_orbital": {"eV": 6.35, "percent_on_the_guest": 46}, "lowest_empty_orbital": {"eV": 12.18, "percent_on_the_guest": 10}}}}}, "structure": {"host": {"relaxed_in": "r²SCAN", "relaxed_by": "our DFT code", "cell": {"a": 2.691, "c": 4.371}, "sites": [["Be", "2b", "1/3", "2/3", 0], ["O", "2b", "1/3", "2/3", 0.3777]], "starting_structure": "a measured one from the Crystallography Open Database"}, "defect_in_r²SCAN": {"supercell_vectors_Å": [[6.727, 6.991, 0.0], [-2.691, 9.321, 0.0], [4.036, 2.33, 8.741]], "the_16_nearest_atoms_from_the_guest_by_charge_Å": {"+4": [["O", -1.48, -0.91, -0.1], ["O", 0.13, 1.79, -0.18], ["O", 1.61, -0.84, -0.24], ["O", 0.12, 0.03, 1.91], ["O", 0.1, 0.02, -2.08], ["Be", 1.57, -0.82, -2.05], ["Be", 0.11, 1.66, -2.21], ["Be", -2.82, 0.09, 0.41], ["Be", -1.37, 2.49, 0.39], ["Be", -1.29, -2.54, 0.41], ["Be", 1.48, -2.49, 0.38], ["Be", -1.28, -0.78, -2.54], ["Be", 1.6, 2.47, 0.4], ["Be", 2.96, 0.05, 0.39], ["O", -2.55, 1.55, -0.2], ["Be", -1.35, -0.81, 2.57]], "+3": [["O", -1.57, -0.9, -0.31], ["O", 0.01, 1.81, -0.31], ["O", 1.58, -0.91, -0.31], ["O", 0.01, 0.0, 1.94], ["O", 0.01, 0.0, -2.15], ["Be", -1.46, -0.84, -2.08], ["Be", 0.01, 1.69, -2.08], ["Be", 1.47, -0.84, -2.09], ["Be", -2.86, 0.05, 0.32], ["Be", -1.4, -2.5, 0.32], ["Be", -1.45, 2.47, 0.32], ["Be", 1.48, 2.46, 0.32], ["Be", 1.4, -2.51, 0.33], ["Be", 2.88, 0.03, 0.32], ["Be", -1.41, -0.81, 2.51], ["Be", 0.0, 1.64, 2.51]], "+2": [["O", -1.56, -0.91, -0.33], ["O", 0.1, 1.86, -0.32], ["O", 1.67, -0.86, -0.32], ["O", 0.08, 0.03, 2.02], ["O", 0.07, 0.03, -2.25], ["Be", -1.39, -0.81, -2.07], ["Be", 0.08, 1.72, -2.02], ["Be", 1.54, -0.81, -2.02], ["Be", -2.79, 0.06, 0.33], ["Be", -1.35, -2.46, 0.33], ["Be", -1.33, 2.48, 0.32], ["Be", 1.48, -2.42, 0.32], ["Be", 1.51, 2.46, 0.32], ["Be", 2.91, 0.04, 0.32], ["Be", -1.32, -0.77, 2.51], ["Be", 0.07, 1.63, 2.5]], "+1": [["O", -1.64, -0.94, -0.32], ["O", 0.01, 1.89, -0.32], ["O", 1.64, -0.94, -0.32], ["O", 0.0, 0.0, 2.08], ["O", 0.0, 0.0, -2.31], ["Be", -1.45, -0.83, -1.97], ["Be", 0.01, 1.68, -1.97], ["Be", 1.46, -0.84, -1.97], ["Be", -2.81, 0.0, 0.32], ["Be", 1.41, -2.43, 0.32], ["Be", 1.41, 2.44, 0.33], ["Be", -1.42, -2.43, 0.33], ["Be", -1.39, 2.45, 0.33], ["Be", 2.83, -0.01, 0.33], ["Be", -1.36, -0.78, 2.51], ["Be", 1.36, -0.79, 2.51]], "0": [["O", -1.65, -1.05, -0.26], ["O", 0.2, 1.98, -0.25], ["O", 1.8, -0.91, -0.25], ["O", 0.12, 0.01, 2.12], ["O", 0.13, 0.01, -2.29], ["Be", -1.34, -0.85, -1.86], ["Be", 0.16, 1.68, -1.86], ["Be", 1.57, -0.81, -1.86], ["Be", -2.69, -0.02, 0.39], ["Be", -1.2, 2.44, 0.38], ["Be", -1.29, -2.44, 0.39], ["Be", 1.51, -2.37, 0.37], ["Be", 1.56, 2.43, 0.38], ["O", -2.49, 1.54, -0.17], ["Be", -1.22, -0.78, 2.55], ["Be", 2.92, 0.01, 0.38]], "-1": [["O", -0.02, 2.04, -0.24], ["O", 1.75, -1.08, -0.25], ["O", -1.77, -1.06, -0.24], ["O", -0.01, -0.02, 2.17], ["O", -0.01, -0.04, -2.31], ["Be", -0.01, 1.64, -1.79], ["Be", 1.43, -0.87, -1.81], ["Be", -1.45, -0.86, -1.8], ["Be", 1.37, 2.36, 0.39], ["Be", 2.74, -0.06, 0.39], ["Be", -1.39, 2.39, 0.4], ["Be", -2.77, -0.03, 0.38], ["Be", 1.38, -2.44, 0.39], ["Be", -1.42, -2.42, 0.39], ["Be", -0.01, 1.52, 2.56], ["Be", 1.33, -0.81, 2.56]], "-2, not settled": [["O", -0.27, 0.19, 1.96], ["O", 1.58, -0.76, -1.1], ["O", -1.78, -0.81, -0.96], ["O", -0.09, 2.0, -0.97], ["Be", 1.02, -2.01, -0.18], ["Be", 1.21, -0.7, 1.79], ["Be", -1.39, -2.17, -0.25], ["Be", 2.61, 0.12, -0.28], ["Be", -0.13, 1.74, 2.01], ["Be", -1.56, -0.69, 2.05], ["Be", 1.24, 2.46, -0.27], ["Be", -2.83, 0.12, -0.28], ["Be", -1.42, 2.46, -0.28], ["Be", 1.3, -0.67, -2.59], ["Be", -1.5, -0.68, -2.49], ["O", -0.11, 0.12, -2.99]], "-3": [["O", -0.03, 0.2, 1.99], ["O", 1.63, -0.86, -1.13], ["O", -1.67, -0.85, -1.09], ["O", -0.03, 1.94, -1.01], ["Be", -1.06, -1.99, -0.15], ["Be", 1.05, -2.01, -0.16], ["Be", 1.31, -0.75, 1.76], ["Be", -1.35, -0.73, 1.77], ["Be", 2.6, 0.06, -0.3], ["Be", -0.02, 1.74, 1.99], ["Be", -2.68, 0.06, -0.33], ["Be", 1.32, 2.39, -0.33], ["Be", -1.36, 2.4, -0.31], ["Be", -0.02, 1.67, -2.54], ["Be", -1.41, -0.74, -2.59], ["Be", 1.37, -0.75, -2.61]], "-4": [["O", 0.49, -1.38, -1.31], ["O", -0.46, 0.23, 2.1], ["O", -0.52, 2.06, -0.42], ["Be", 0.91, -0.13, -1.98], ["Be", 0.96, -0.66, 1.85], ["Be", 2.17, 0.27, 0.23], ["O", -2.02, -0.72, -0.49], ["Be", 0.94, 2.05, 0.25], ["Be", 0.84, -2.15, 0.13], ["Be", -0.4, 1.74, -1.97], ["Be", -1.75, -2.15, 0.17], ["O", -0.53, 0.28, -2.73], ["Be", -1.78, -0.62, -2.07], ["Be", -0.39, 1.73, 2.42], ["Be", -1.74, -0.61, 2.4], ["O", 2.44, 1.83, -0.37]], "-5": [["O", 0.46, -1.36, -1.39], ["Be", 0.95, -0.68, 1.77], ["O", -0.48, 0.22, 2.11], ["Be", 2.16, 0.27, 0.22], ["O", -0.49, 2.1, -0.4], ["Be", 0.85, -0.1, -2.03], ["Be", 0.79, -2.08, 0.02], ["O", -2.04, -0.69, -0.53], ["Be", 0.96, 2.02, 0.25], ["Be", -0.34, 1.65, -1.91], ["Be", -1.55, -2.02, 0.21], ["Be", -1.75, -0.61, -2.09], ["O", -0.55, 0.27, -2.83], ["Be", -0.39, 1.72, 2.4], ["Be", -1.74, -0.62, 2.4], ["O", 2.43, 0.18, 1.89]]}}}, "notes": {"on all the methods": ["Charges from +5 to −5 were calculated, in a supercell of 104 atoms whose images lie 9.7 Å apart. There, at one mean-value k-point, away from Γ, VASP relaxed 161 defect structures with PBEsol, and then, with r²SCAN, the best at each charge that the defect held. A relaxation stops, often at its first step in the second functional, once it is predicted to gain under 4 meV more in the first or 8 meV in the second (16 after its first step), and that gain is counted. One that runs out of steps may have up to 50 meV left. The size correction (after Kumagai and Oba) uses a static permittivity of 6.7 to 7.5 by axis. Of the structures in PBEsol, 100 began from random distortions, at charges of +5, +4, +3, +2, +1, 0, −1, −2, −3, −4 and −5. Where PBEsol left other forms near the best there, the lowest few were relaxed in r²SCAN too. Last, six in PBEsol began from the best structure of a nearby charge. That stage, with its finds carried to nearby charges, lowered the first supercell's own state by 0.25 eV at −4 and 0.29 eV at −5.", "Only the nearest neighbours are listed, so longer bonds may be left out.", "Every value leaves out spin–orbit coupling, which in r²SCAN hardly changes the host's gap. It is strong in the 5d shell of Re, so any level or spin that involves that shell is less sure.", "The host was relaxed with its symmetry kept. On a coarser k-mesh that both codes took, VASP's gap with the supercell's PAW files differs from our DFT code's in HSE06 by +0.000 eV (+0.0%), and in DD-RSH-CAM by −0.006 eV (−0.1%).", "DD-RSH-CAM's share of exact exchange comes from the electronic permittivity in r²SCAN, and wasn't made self-consistent. Fitted to the screening in the random-phase approximation on r²SCAN's bands, its inverse range is 1.55 Å⁻¹.", "The search can still miss a lower structure. In 91 settled defects of a random sample, twelve further random starting structures at each charge that they held lowered the least energy at some Fermi level by over 0.1 eV in 11, in r²SCAN's first supercell. The median of those falls was 0.4 eV (17% of the gap), and the largest 1.9 eV. Counting unstable charges too, 27 of 424 states fell by over 0.1 eV. This record's values include no such further random structures.", "At a charge of −4 and −5, the stage with random starts replaced the search's earlier state, for a gain of under 0.5 eV. That earlier state didn't go on to any larger supercell or hybrid, where it could be the lower. ", "To scale any error here, 0.1 eV is 1% of this crystal's gap in HSE06. The tests and other runs of ours that the methods' notes cite mostly used earlier builds of the programs."], "on r²SCAN": ["Aligned by the mean electrostatic potential, HSE06's valence-band top lies 0.89 eV below r²SCAN's, and its conduction-band bottom 0.10 eV above r²SCAN's, whose gap is 8.57 eV with the supercell's settings. Unless it is said below, a deep level stays put while those edges move, so its depth changes by that edge's shift.", "With r²SCAN, VASP also relaxed the states that are stable or nearly so in a larger supercell, of 224 atoms whose images lie 12.5 Å apart, and corrected them likewise. That changed their energies by −0.53 eV at +5, −0.40 eV at +4, −0.24 eV at +3, −0.12 eV at +2, −0.10 eV at +1, −0.10 eV at 0, −0.22 eV at −1, −0.31 eV at −2, −0.59 eV at −3, −0.53 eV at −4 and −0.91 eV at −5. The results include those changes, while the structures and the relaxation that follows a capture are the first cell's. Any other charge takes the change of the nearest one that was repeated. Counting from the valence-band top, the first cell alone gave (+4/+3) at 0.25 eV; (+3/+2) at 2.13 eV; (+2/+1) at 3.41 eV; (+1/0) at 5.36 eV; (0/−1) at 6.70 eV; (−1/−2) at 7.89 eV; (−2/−3) at 8.10 eV; (−3/−4) at 8.69 eV; (−4/−5) at 9.33 eV. A still larger cell might move (+4/+3), (+3/+2), (0/−1), (−2/−3) and (−4/−5) by up to as much again, either way.", "At a charge of +3, with two unpaired electrons and 81% of the atoms' spin on one Re, it has 5 O at 1.83 to 2.15 Å, where Be had 4 O at 1.64 Å, and lies 0.3 Å off the site. At a charge of +2, with one unpaired electron and 84% of the atoms' spin on one Re, it has 4 O at 1.84 to 2.03 Å, where Be had 4 O at 1.64 Å, and lies 0.3 Å off the site. At a charge of +4, with one unpaired electron and 75% of the atoms' spin on one Re, it has 5 O at 1.74 to 2.08 Å, where Be had 4 O at 1.64 Å, and lies 0.3 Å off the site. At a charge of +1, it has 5 O at 1.92 to 2.31 Å, where Be had 4 O at 1.64 Å, and lies 0.3 Å off the site. At a charge of 0, with one unpaired electron and 82% of the atoms' spin on one Re, it has 5 O at 1.97 to 2.29 Å, where Be had 4 O at 1.64 Å, and lies 0.4 Å off the site.", "At a charge of +5 it or the atoms near it can rearrange, but the best such structure that was found misses being stable by 0.05 eV where it comes nearest: it has 5 O at 1.75 to 2.04 Å, where Be had 4 O at 1.64 Å, and lies 0.4 Å off the site, and 4 Be atoms have moved 0.7 Å away from the defect's site.", "At a charge of 0 the defect can capture a hole from the valence-band top, which frees 5.36 eV. The atoms then move, by 2.2 amu^½ Å in mass-weighted distance, and give 1.20 eV to phonons, so the emission peaks at 4.16 eV. Of that relaxation, 0.43 eV is the correction for the cell's size, mostly for the ions' polarisation beyond it. The motion and its forces are only those within the cell. By the forces that set off that motion, the phonons' mean energy is 98 meV, and so the Huang–Rhys factor is 12. That makes the band 0.81 eV wide at half its height in the cold, and 0.83 eV at 300 K. The two states' parabolas cross 3.6 eV up, which is the classical barrier to capture without light. Any error in HSE06's gap passes into these energies. Stiff modes rule the phonons' mean energy, so the Huang–Rhys factor is a lower bound. This isn't the light of a transition within Re's own d or f shells, which wasn't calculated. The hole is taken from its band's edge, though by this method it first traps itself in this crystal, by 0.62 eV, which would lower the zero-phonon line by as much. In our tests of an earlier version of this method in GaN, emission peaks were 0.15 to 0.9 eV too low, or 4 to 26% of its gap.", "At a charge of +5 at least one starting structure didn't settle, or moved atoms too far out for this cell, and is left out. Where Re has a partly filled d or f shell, its levels are less sure, since r²SCAN misplaces such a shell. The spin isn't settled, since in the first supercell, with one unpaired electron the charge of −2 lies only about 0.04 eV higher than with three. At a charge of −5 the correction for the cell's size is 6.4 eV. It takes the charge as a point, and hasn't been tested here at so high a charge, so what rests on that state is less sure than usual. The search stops at a charge of −5, though the defect may have room for more electrons. So a level may be missing, and the formation energy too high where the Fermi level is high.", "O₂ is taken as no richer than at 1000 K and 1 bar, and all else is at 0 K. With the Fermi level less than 0.91 eV above the valence-band top its energy is below zero, so it would form until it had pushed the Fermi level back.", "The size correction reaches 7.4 eV in the first supercell, so the energy at a charge of +5, +4, +3, +2, −3, −4 and −5 is less sure. The level (+4/+3) lies inside r²SCAN's own valence band, and would leave the gap if it moved with that edge to HSE06's. By this method, the last hole at a charge of +4 is bound hardly more deeply, if at all, than one that traps itself in the perfect crystal, which gains 0.62 eV with its self-interaction avoided. So it may belong or pass to the host, and that charge may not be stable. The charges −2 and −4 are stable by 0.10 eV at most, which is within this method's error, so they may not all be stable. Its structure at a charge of −1, −2, −3, −4 and −5 isn't described here, and may differ by bonds that are broken or made. HSE06 often makes so wide a gap too narrow, by a few tenths of an eV or, in the widest, by over 2 eV, so levels may lie further from one edge or both than is given, and one just inside the true gap may be missed. The edges' error also passes into the formation energies of charged states, and of those with a shallow or localised carrier.", "The chemical potentials rest on energies at 0 K in r²SCAN, by our DFT code, of the elements, the host and any competing phases, each relaxed within its symmetry and searched for lower magnetic states in small cells. Those phases were picked from lists of known and predicted crystals by earlier calculations and learned potentials' estimates, so one may have been missed. Unmeasured cells that seem to be only the host with a little of the guest weren't counted."], "on HSE06": ["Our DFT code then relaxed the perfect cell and 15 of the defect's structures in HSE06, on the same lattice. The perfect cell's atoms hardly moved. The valence-band top and the gap of 9.56 eV are HSE06's by our DFT code for the crystal's own cell, whose atoms were relaxed likewise, but on a k-mesh and with its symmetry kept. That hardly changed the gap.", "At each structure's end our DFT code searched for a lower electronic state, with the net spin free. The atoms were held in that search, so it can miss a state that is lower only once they have moved. For the states that count it found none more than 0.03 eV lower.", "With r²SCAN, VASP also relaxed the states that are stable or nearly so in a larger supercell, of 224 atoms whose images lie 12.5 Å apart, and corrected them likewise. That changed their energies by −0.53 eV at +5, −0.40 eV at +4, −0.24 eV at +3, −0.12 eV at +2, −0.10 eV at +1, −0.10 eV at 0, −0.22 eV at −1, −0.31 eV at −2, −0.59 eV at −3, −0.53 eV at −4 and −0.91 eV at −5. HSE06 wasn't run in that cell, and its energies at those charges are given the same changes. A still larger cell might move a level by up to as much again, either way. Any other charge takes the change of the nearest one that was repeated.", "As the Fermi level rises through the gap, the defect's charge goes from +4 to +3, then +2, then +1, then 0, then −1, then −3, then −4, then −5. (+4/+3) lies 0.23 eV above the valence-band top and 9.33 eV below the conduction-band bottom. (+3/+2) lies 2.09 eV above the valence-band top and 7.48 eV below the conduction-band bottom. (+2/+1) lies 3.32 eV above the valence-band top and 6.24 eV below the conduction-band bottom. (+1/0) lies 5.33 eV above the valence-band top and 4.24 eV below the conduction-band bottom. (0/−1) lies 6.46 eV above the valence-band top and 3.10 eV below the conduction-band bottom. (−1/−3) lies 7.74 eV above the valence-band top and 1.82 eV below the conduction-band bottom. It takes more than one electron at once, but there the charge −2 lies 0.03 eV higher, so near that a negative U isn't shown. (−3/−4) lies 8.51 eV above the valence-band top and 1.06 eV below the conduction-band bottom. (−4/−5) lies 8.75 eV above the valence-band top and 0.81 eV below the conduction-band bottom.", "Counting from the valence-band top, the study from r²SCAN's energies, in the same gap, has (+4/+3) at 0.41 eV; (+3/+2) at 2.25 eV; (+2/+1) at 3.43 eV; (+1/0) at 5.36 eV; (0/−1) at 6.58 eV; (−1/−2) at 7.80 eV; (−2/−3) at 7.83 eV; (−3/−4) at 8.75 eV; (−4/−5) at 8.94 eV.", "At a charge of +3, with two unpaired electrons and 72% of the atoms' spin on one Re, it has 5 O at 1.82 to 2.10 Å, where Be had 4 O at 1.64 Å, and lies 0.3 Å off the site. At a charge of +4, with one unpaired electron and 69% of the atoms' spin on one Re, it has 5 O at 1.71 to 2.05 Å, where Be had 4 O at 1.64 Å, and lies 0.3 Å off the site. At a charge of +2, with one unpaired electron and 75% of the atoms' spin on one Re, it has 5 O at 1.83 to 2.19 Å, where Be had 4 O at 1.64 Å, and lies 0.3 Å off the site. At a charge of +1, it has 5 O at 1.91 to 2.27 Å, where Be had 4 O at 1.64 Å, and lies 0.3 Å off the site. At a charge of 0, with one unpaired electron and 70% of the atoms' spin on one Re, it has 5 O at 1.97 to 2.29 Å, where Be had 4 O at 1.64 Å, and lies 0.4 Å off the site.", "At a charge of +5 it can rearrange, but the best such structure that was found misses being stable by 0.33 eV where it comes nearest: it has 5 O at 1.72 to 2.06 Å, where Be had 4 O at 1.64 Å, and lies 0.3 Å off the site, and 4 Be atoms have moved 0.7 Å away from the defect's site.", "The defect's own relaxation in HSE06 gained 0.11 eV at +5, 0.08 eV at +4, 0.06 eV at +3, 0.06 eV at +2, 0.01 eV at +1, 0.01 eV at 0, 0.01 eV at −1, 0.03 eV at −2, 0.03 eV at −3, 0.03 eV at −4 and 0.03 eV at −5.", "At a charge of 0 the defect can capture a hole from the valence-band top, which frees 5.33 eV. The atoms then move, by 2.0 amu^½ Å in mass-weighted distance, and give 1.23 eV to phonons, so the emission peaks at 4.10 eV. Of that relaxation, 0.43 eV is the correction for the cell's size, mostly for the ions' polarisation beyond it. The motion and its forces are only those within the cell. By the forces that set off that motion, the phonons' mean energy is 101 meV, and so the Huang–Rhys factor is 12. That makes the band 0.83 eV wide at half its height in the cold, and 0.85 eV at 300 K. The two states' parabolas cross 3.4 eV up, which is the classical barrier to capture without light. Any error in HSE06's gap passes into these energies. Stiff modes rule the phonons' mean energy, so the Huang–Rhys factor is a lower bound. This isn't the light of a transition within Re's own d or f shells, which wasn't calculated. This hybrid's light, as it's calculated here, wasn't checked against measurement.", "At a charge of +5 at least one starting structure didn't settle, or moved atoms too far out for this cell, and is left out. Where Re has a partly filled d or f shell, its levels are less sure, since its starting structures and spins come from semilocal functionals, and a hybrid too can misplace such a shell. That near the valence-band top, and at so high a charge, (+4/+3) may not lie in the gap at all, given the error of the correction for the cell's size. At a charge of −5 the correction for the cell's size is 7.1 eV. It takes the charge as a point, and hasn't been tested here at so high a charge, so what rests on that state is less sure than usual. The search stops at a charge of −5, though the defect may have room for more electrons. So a level may be missing where the Fermi level is high.", "In the study in r²SCAN, the last hole at a charge of +4 is bound hardly more deeply, if at all, than one that traps itself in the perfect crystal, which gains 0.62 eV with its self-interaction avoided. So it may belong or pass to the host, and that charge may not be stable. HSE06 often makes so wide a gap too narrow, by a few tenths of an eV or, in the widest, by over 2 eV, so levels may lie further from one edge or both than is given, and one just inside the true gap may be missed."], "on DD-RSH-CAM": ["Our DFT code then relaxed the perfect cell and 15 of the defect's structures in DD-RSH-CAM, on the same lattice. The perfect cell's atoms hardly moved. The valence-band top and the gap of 11.66 eV are DD-RSH-CAM's by our DFT code for the crystal's own cell, whose atoms were relaxed likewise, but on a k-mesh and with its symmetry kept. That narrowed the gap by 0.01 eV. DD-RSH-CAM's share of exact exchange falls from 100% at short range to 34% at long range, which is the inverse of the crystal's electronic permittivity, and is half way between at 0.3 Å.", "At each structure's end our DFT code searched for a lower electronic state, with the net spin free. The atoms were held in that search, so it can miss a state that is lower only once they have moved. For the states that count it found none more than 0.03 eV lower.", "With r²SCAN, VASP also relaxed the states that are stable or nearly so in a larger supercell, of 224 atoms whose images lie 12.5 Å apart, and corrected them likewise. That changed their energies by −0.53 eV at +5, −0.40 eV at +4, −0.24 eV at +3, −0.12 eV at +2, −0.10 eV at +1, −0.10 eV at 0, −0.22 eV at −1, −0.31 eV at −2, −0.59 eV at −3, −0.53 eV at −4 and −0.91 eV at −5. DD-RSH-CAM wasn't run in that cell, and its energies at those charges are given the same changes. A still larger cell might move a level by up to as much again, either way. Any other charge takes the change of the nearest one that was repeated.", "As the Fermi level rises through the gap, the defect's charge goes from +5 to +4, then +3, then +2, then +1, then 0, then −1, then −2, then −3, then −4, then −5. (+5/+4) lies 0.60 eV above the valence-band top and 11.07 eV below the conduction-band bottom. (+4/+3) lies 1.19 eV above the valence-band top and 10.47 eV below the conduction-band bottom. (+3/+2) lies 3.39 eV above the valence-band top and 8.27 eV below the conduction-band bottom. (+2/+1) lies 4.69 eV above the valence-band top and 6.98 eV below the conduction-band bottom. (+1/0) lies 6.71 eV above the valence-band top and 4.95 eV below the conduction-band bottom. (0/−1) lies 7.95 eV above the valence-band top and 3.71 eV below the conduction-band bottom. (−1/−2) lies 9.23 eV above the valence-band top and 2.43 eV below the conduction-band bottom. (−2/−3) lies 9.30 eV above the valence-band top and 2.36 eV below the conduction-band bottom. (−3/−4) lies 9.96 eV above the valence-band top and 1.70 eV below the conduction-band bottom. (−4/−5) lies 10.27 eV above the valence-band top and 1.40 eV below the conduction-band bottom.", "Counting from the valence-band top, the study from r²SCAN's energies, in HSE06's gap of 9.6 eV, has (+4/+3) at 0.41 eV; (+3/+2) at 2.25 eV; (+2/+1) at 3.43 eV; (+1/0) at 5.36 eV; (0/−1) at 6.58 eV; (−1/−2) at 7.80 eV; (−2/−3) at 7.83 eV; (−3/−4) at 8.75 eV; (−4/−5) at 8.94 eV. That puts (+4/+3) 9.15 eV, (+3/+2) 7.32 eV, (+2/+1) 6.13 eV, (+1/0) 4.20 eV, (0/−1) 2.98 eV, (−1/−2) 1.77 eV, (−2/−3) 1.73 eV, (−3/−4) 0.82 eV and (−4/−5) 0.63 eV below HSE06's conduction-band bottom.", "At a charge of +3, with two unpaired electrons and 75% of the atoms' spin on one Re, it has 5 O at 1.81 to 2.06 Å, where Be had 4 O at 1.64 Å, and lies 0.3 Å off the site. At a charge of +4, with one unpaired electron and 70% of the atoms' spin on one Re, it has 5 O at 1.69 to 2.03 Å, where Be had 4 O at 1.64 Å, and lies 0.3 Å off the site. At a charge of +2, with one unpaired electron and 78% of the atoms' spin on one Re, it has 5 O at 1.82 to 2.15 Å, where Be had 4 O at 1.64 Å, and lies 0.3 Å off the site. At a charge of +5, it has 5 O at 1.71 to 2.06 Å, where Be had 4 O at 1.64 Å, and lies 0.3 Å off the site, and 4 Be atoms have moved 0.7 Å away from the defect's site. At a charge of +1, it has 5 O at 1.91 to 2.27 Å, where Be had 4 O at 1.64 Å, and lies 0.3 Å off the site.", "The defect's own relaxation in DD-RSH-CAM gained 0.34 eV at +5, 0.20 eV at +4, 0.14 eV at +3, 0.12 eV at +2, 0.03 eV at +1, 0.04 eV at 0, 0.02 eV at −1, 0.06 eV at −2, 0.07 eV at −3, 0.07 eV at −4 and 0.08 eV at −5.", "At a charge of 0 the defect can capture a hole from the valence-band top, which frees 6.71 eV. The atoms then move, by 1.8 amu^½ Å in mass-weighted distance, and give 1.31 eV to phonons, so the emission peaks at 5.40 eV. Of that relaxation, 0.44 eV is the correction for the cell's size, mostly for the ions' polarisation beyond it. The motion and its forces are only those within the cell. By the forces that set off that motion, the phonons' mean energy is 104 meV, and so the Huang–Rhys factor is 13. That makes the band 0.87 eV wide at half its height in the cold, and 0.89 eV at 300 K. The two states' parabolas cross 5.5 eV up, which is the classical barrier to capture without light. Any error in DD-RSH-CAM's gap passes into these energies. Stiff modes rule the phonons' mean energy, so the Huang–Rhys factor is a lower bound. This isn't the light of a transition within Re's own d or f shells, which wasn't calculated. This hybrid's light, as it's calculated here, wasn't checked against measurement.", "At a charge of +5 at least one starting structure didn't settle, or moved atoms too far out for this cell, and is left out. Where Re has a partly filled d or f shell, its levels are less sure, since its starting structures and spins come from semilocal functionals, and a hybrid too can misplace such a shell. At a charge of +5 the correction for the cell's size is 6.7 eV. It takes the charge as a point, and hasn't been tested here at so high a charge, so what rests on that state is less sure than usual. The search stops at a charge of −5, though the defect may have room for more electrons. So a level may be missing where the Fermi level is high.", "The charge −2 is stable by only 0.04 eV, which is within this method's error, so it may not be stable at all. In the study in r²SCAN, the last hole at a charge of +5 and +4 is bound hardly more deeply, if at all, than one that traps itself in the perfect crystal, which gains 0.62 eV with its self-interaction avoided. So it may belong or pass to the host, and those charges may not be stable. In our tests on oxides of Zn, Cd or main-group metals, DD-RSH-CAM's gap was usually wider than the measured one, in nine of them by 0.7 eV on average. So this gap may be too wide, and levels may lie nearer one edge or both than is given."]}, "run_times": ["HSE06 single point, with a search for lower states, in our DFT code, 2 runs (104 atoms): 123 to 138 s each on 8 vCPUs (AMD EPYC, Intel Xeon).", "HSE06 relaxation, with a search for lower states, in our DFT code, 16 runs (104 atoms): 61 to 6,523 s each on 8 vCPUs (AMD EPYC, Intel Xeon).", "HSE06 band edges of the host in our DFT code, 2 runs (4 atoms): 5 to 6 s each on 16 vCPUs (AMD EPYC).", "HSE06 relaxation of the host's own cell in our DFT code (4 atoms): 7 s on 8 vCPUs (AMD EPYC).", "DD-RSH-CAM single point, with a search for lower states, in our DFT code, 2 runs (104 atoms): 230 to 259 s each on 8 vCPUs (AMD EPYC, Intel Xeon).", "DD-RSH-CAM relaxation, with a search for lower states, in our DFT code, 16 runs (104 atoms): 119 to 7,637 s each on 8 vCPUs (AMD EPYC, Intel Xeon).", "DD-RSH-CAM band edges of the host in our DFT code (4 atoms): 6 s on 16 vCPUs (AMD EPYC).", "DD-RSH-CAM relaxation of the host's own cell in our DFT code (4 atoms): 14 s on 8 vCPUs (AMD EPYC).", "DD-RSH-CAM band edges of the host in our DFT code (4 atoms): 28 s on 8 vCPUs (Intel Xeon).", "HSE06 single point of a reference in our DFT code, 2 runs (2 atoms): 10 to 48 s each on 8 vCPUs (AMD EPYC).", "r²SCAN single point, with a search for lower states, in our DFT code, 11 runs (104 atoms): 41 to 232 s each on 8 vCPUs (AMD EPYC, Intel Xeon).", "r²SCAN single point of a reference in our DFT code, 2 runs (2 atoms): 3 to 6 s each on 8 vCPUs (AMD EPYC).", "G₀W₀ of the host in our DFT code (4 atoms): 12 s on 16 vCPUs (Intel Xeon).", "G₀W₀ of a doped supercell in our DFT code, 2 runs (104 atoms): 33 to 35 s each on 16 vCPUs (AMD EPYC)."]}